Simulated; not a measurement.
{"formula": "NiMn2Te6", "space_group": "P-31m", "property": "magnetocrystalline anisotropy and orbital moments", "method": {"name": "r²SCAN with spin–orbit coupling, in the projected form, by second variation, summed by tetrahedra", "program": "dft", "known_error": "On 20 ferromagnetic metals in our tests, given their measured structures and orders, it had the measured easy direction for 16 and the anisotropy constant within a factor of two for 10, but another order can reverse its sign. r²SCAN has no unique form for spins that can tilt. On 60 random magnets with small cells, in the DFT code but with smearing, older PAW data and coarser k-meshes, the spin–orbit part in its multicollinear form, which we trust less, differed from the projected form's by a median of 21%, and had the other sign for 6. In the projected form, second variation came within 10% of self-consistent runs for 56 of the 58 of those that had both."}, "notes": ["The anisotropy field is 2K/M, the magnetic hardness is √(K/μ₀M²), and the bound on the energy product is for a coercivity as large as that field.", "The anisotropy is for 0 K, and includes the dipolar energy. We haven't tested the orbital moments against measurements.", "The remaining notes are on the crystal's structure and ground state.", "r²SCAN+rVV10 can give a metal moments that are too large, or that the real one lacks, and can choose the wrong order."], "values": {"anisotropy_constant_MJ_per_m3": 2.59, "anisotropy_energy_meV_per_magnetic_atom": 1.8, "easy_axis": "c", "direction_is_clear_of_the_k_point_error": true, "anisotropy_field_T": 19, "magnetic_hardness_parameter": 5.35, "bound_on_the_energy_product_kJ_per_m3": 23, "spin_magnetisation_T": 0.34, "orbital_moments_μB": {"spins along c": {"Ni": 0.003, "Mn": 0.06, "Te": 0.028}, "spins along [1 −1 0]": {"Ni": 0.003, "Mn": 0.05, "Te": 0.021}}}, "structure": {"cell": {"a": 6.765, "c": 5.751}, "sites": [["Ni", "1a", 0, 0, 0], ["Mn", "2c", "1/3", "2/3", 0], ["Te", "6k", 0.3212, 0, 0.2485]], "relaxed_in": "r²SCAN+rVV10", "starting_structure": "a calculated one from the Alexandria database"}, "ground_state": {"method": "r²SCAN+rVV10", "program": "dft", "energy_above_hull_meV_per_atom": 36, "magnetic_order": "ferromagnetic"}, "notes_on_the_results": {"notes": ["Spin–orbit coupling is added to the collinear state by second variation. In r²SCAN the spin moments within atomic spheres are Ni 0.30, Mn 3.63, Te −0.12 μB.", "The easy axis is c. Spins at right angles to it, along [1 −1 0], cost 1.84 meV per magnetic atom more, so K = 2.59 MJ/m³, to within about 0.09 from the k-points and how they are summed.", "In meV per magnetic atom, the energy along [1 −1 0] less that along c is made of +1.73 from spin–orbit coupling in second variation with smearing, +0.13 from removing the smearing and −0.02 from the dipolar fields between the atoms (without a sample's shape). Half the change in each element's spin–orbit energy is Ni +0.02, Mn +0.05, Te +1.14. That splits what two elements cause together equally between them, and would add up to the first part if second order were exact.", "Orbital moments are means over a site's atoms, projected on orthogonalised (Löwdin) atomic orbitals, in second variation, and positive where parallel to the atom's spin.", "The dipolar part is summed over the spin density of the run without spin–orbit coupling. It leaves out each atom's field on itself, taking an atom to be all the points that lie nearest to it.", "In its projected form, r²SCAN sees the spin density only along the direction that is being tested, so a tilt of the spins away from that direction has no exchange field.", "The finest k-mesh has 6,804 points. The directions' energies are summed on it by tetrahedra, which have no smearing but converge more slowly with the k-mesh. The density, the spin and orbital moments and the elements' shares have a Gaussian smearing of 0.1 eV. The PAW data and the cutoff, of 528 eV, are the defaults of the DFT code."]}, "run_times": {"this_property": ["r²SCAN single point (9 atoms, 252 k-points, spin-polarised): 38 s on 4 vCPUs (Intel Xeon).", "NumPy and SciPy, dipolar sum over the spin density: 9 s on 4 vCPUs (Intel Xeon).", "r²SCAN single point with force-theorem magnetic anisotropy, continued from the converged state, 2 runs (9 atoms, 252 k-points, spin-polarised): 4.7 min (2,016-point k-mesh for the non-self-consistent bands) and 10 min (6,804-point k-mesh for the non-self-consistent bands) on 4 vCPUs (Intel Xeon).", "Together these used 63 vCPU-minutes."]}}